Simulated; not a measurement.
{"formula": "CdSnAsP", "space_group": "I2_12_12_1", "property": "Mössbauer parameters", "of": {"nucleus": "119Sn"}, "method": {"name": "r²SCAN+rVV10", "program": "dft", "known_error": "In our tests its isomer shifts missed 27 measured ones by 0.12 mm/s on average, and its splittings were typically a quarter off, and too large for tin(II)."}, "notes": ["The parameters are for atoms at rest. The splitting has the sign of eQVzz, for the excited nucleus's tabulated quadrupole moment Q of −132 mb (Stone, IAEA, INDC(NDS)-0833, 2021).", "The isomer shift is against CaSnO₃ or SnO₂, from the density at the nucleus by a straight line that is fitted to measured shifts. How well it ranks similar crystals hasn't been tested.", "Spin–orbit coupling is left out, which can move the gradients at and beside Sn. In our tests it moved some heavy elements' by next to nothing, and Bi's in Bi₂Se₃ by over half."], "caution": "The crystal's structure or ground state is in some doubt; see the notes after the results.", "values": {"sites": {"Sn": {"isomer_shift_mm_per_s": 1.71, "quadrupole_splitting_mm_per_s": -0.09, "Vzz_1e21_V_per_m2": 1.02, "asymmetry": 0.8, "Vzz_axis": "at 35° to its shortest bond (to P)"}}}, "structure": {"cell": {"a": 5.97, "b": 6.038, "c": 11.778}, "sites": [["Cd", "4c", 0, 0.25, 0.1158], ["Sn", "4c", 0, 0.25, 0.6238], ["As", "4a", 0.2478, 0, 0.25], ["P", "4b", 0.25, 0.5122, 0]], "relaxed_in": "r²SCAN+rVV10", "starting_structure": "a calculated one, made by putting other elements into a structure from the Materials Project or the Crystallography Open Database and relaxing it with the learned potential PET-OMat"}, "ground_state": {"method": "r²SCAN+rVV10", "program": "dft", "energy_above_hull_meV_per_atom": 4, "magnetic_order": "none"}, "notes_on_the_results": {"notes": ["By Löwdin's projections, Sn's valence shell holds 1.27 s and 2.20 p electrons, of which the p orbital along the axis of Vzz holds 0.72 electrons, and the two across it 0.74 each on average. These counts move charge from anions to cations, so they compare only between sites with like neighbours, and to about 0.03 electron. So small an imbalance says little about the gradient. In a few test crystals an s electron was worth about +3.6 mm/s of shift, and a p electron −0.4.", "The remaining notes are on the crystal's structure and ground state.", "In r²SCAN+rVV10, a gap as narrow as this crystal's is often half the real one, or less."]}, "run_times": {"this_property": ["r²SCAN+rVV10 single point with electric field gradients (8 atoms, 200 k-points): 36 s on 4 vCPUs (AMD EPYC).", "r²SCAN+rVV10 single point (8 atoms, 200 k-points): 34 s on 4 vCPUs (Intel Xeon).", "Together these used 4.7 vCPU-minutes."]}}